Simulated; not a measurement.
{"material": "amorphous La₀.₉Y₀.₁O₁.₀₉N₀.₂₇ on 4H-SiC", "family": "amorphous insulators on GaN and silicon carbide", "design": {"channel": "4H-SiC", "host": "La", "guest": "Y", "share": 0.1, "nitrogen": 0.2}, "what": "one periodic stack of amorphous La₀.₉Y₀.₁O₁.₀₉N₀.₂₇ and 4H-SiC(0001), with two interfaces", "formula": "La35Y4C120H24N13O51Si120", "method": "Quenched from the melt with the learned potential PET-MAD, and partly relaxed in r²SCAN with the channel's inner planes held. The barriers use this stack's line-up, HSE06 edges for the channel, and dielectric-dependent PBE0 edges for the vibrating glass. The channel is two mirrored halves, whose backs are capped with hydrogen and face each other across a gap.", "check_against_measurements": {"summary": "Barriers for holes were compared with 18 photoemission values from three groups, mostly of simple oxides on GaN. A change of insulator within one group's values was 0.63 eV off, against 1.03 eV for predicting no change, but among the metal oxides alone it was hardly better than predicting no change. Barriers for electrons failed the same check (1.6 eV off, no better than no change), and oxynitrides, the interface's own dipole and the other properties are unchecked.", "properties": {"barrier for holes": {"bar": "missed, with an error in a change of 0.63 eV, where 0.5 was allowed and predicting no change gives 1.03", "least_change_taken_as_resolved": "0.65 eV"}}, "failed": {"barrier for electrons": "an error in a change of 1.63 eV, against a bar of 0.50 and 1.60 for predicting no change"}}, "known_limit": "Against 12 measured cases on GaN and SiC, ten of this method's conduction edges were within about 0.8 eV, as often high as low. MgO's was about 3 eV too low, and that of an oxide of Al and Ti 1.5 eV too high. So a change in the barrier for electrons between insulators was no better than predicting none.", "caveats": ["By our own rule, a cell is partly crystallised if its cations' strongest Bragg peak is over half a perfect crystal's. Glassy ones have 0.15 to 0.4 of it, and some lie between.", "The hybrid's gaps of these glasses can miss those of real films by about 2 eV either way. Silica's is 9.9 eV against a measured 8.9 (Afanas'ev and Stesmans, 2000), and MgO's barriers on GaN are 2.3 eV for holes and 0.1 for electrons, against a measured 1.2 and 2.8 (Supardan and colleagues, 2019)."], "quench_ps": 13.8, "partly_crystallised": false, "strongest_bragg_peak_of_the_cations": 0.386, "barriers_ev": {"electrons": -0.016, "holes": 0.219}, "r2scan_gap_at_one_k_point_ev": 1.145, "largest_force_left_ev_angstrom": 0.234, "structure_from_learned_potential": {"lattice_angstrom": [[9.228, 5.328, 0.0], [-9.228, 5.328, 0.0], [0.0, 0.0, 49.252]], "sites_fractional": [["Si", 0.0014, 0.5006, 0.5573], ["Si", 0.1667, 0.8323, 0.5514], ["Si", 0.0062, 0.0014, 0.5575], ["Si", 0.1671, 0.3345, 0.5591], ["Si", 0.3399, 0.672, 0.5568], ["Si", 0.335, 0.1727, 0.5559], ["Si", 0.5027, 0.5023, 0.5563], ["Si", 0.6719, 0.8345, 0.5568], ["Si", 0.4985, 0.0026, 0.5567], ["Si", 0.6647, 0.334, 0.5564], ["Si", 0.8357, 0.6643, 0.5577], ["Si", 0.8329, 0.1698, 0.5576], ["C", 0.1689, 0.6659, 0.5435], ["C", 0.3331, 0.0026, 0.5431], ["C", 0.1674, 0.1687, 0.5438], ["C", 0.3345, 0.502, 0.5443], ["C", 0.5052, 0.8381, 0.5439], ["C", 0.5008, 0.3355, 0.5429], ["C", 0.6709, 0.6682, 0.5438], ["C", 0.8379, 0.0032, 0.5449], ["C", 0.6659, 0.1671, 0.5439], ["C", 0.835, 0.4998, 0.5439], ["C", 0.9989, 0.8324, 0.5435], ["C", 0.0005, 0.3345, 0.5444], ["Si", 0.1668, 0.6658, 0.505], ["Si", 0.3334, 0.0007, 0.5047], ["Si", 0.1665, 0.1675, 0.5057], ["Si", 0.3332, 0.5, 0.5059], ["Si", 0.5014, 0.8341, 0.5056], ["Si", 0.5, 0.3339, 0.5051], ["Si", 0.6673, 0.6668, 0.5056], ["Si", 0.8344, 0.001, 0.506], ["Si", 0.6668, 0.1667, 0.5056], ["Si", 0.8333, 0.4997, 0.5056], ["Si", 0.9991, 0.8331, 0.505], ["Si", 0.9999, 0.3333, 0.506], ["C", 0.1667, 0.5, 0.4926], ["C", 0.3333, 0.8333, 0.4926], ["C", 0.1667, 1.0, 0.4926], ["C", 0.3333, 0.3333, 0.4926], ["C", 0.5, 0.6667, 0.4926], ["C", 0.5, 0.1667, 0.4926], ["C", 0.6667, 0.5, 0.4926], ["C", 0.8333, 0.8333, 0.4926], ["C", 0.6667, 1.0, 0.4926], ["C", 0.8333, 0.3333, 0.4926], ["C", 0.0, 0.6667, 0.4926], ["C", 0.0, 0.1667, 0.4926], ["Si", 0.1667, 0.5, 0.4542], ["Si", 0.3333, 0.8333, 0.4542], ["Si", 0.1667, 1.0, 0.4542], ["Si", 0.3333, 0.3333, 0.4542], ["Si", 0.5, 0.6667, 0.4542], ["Si", 0.5, 0.1667, 0.4542], ["Si", 0.6667, 0.5, 0.4542], ["Si", 0.8333, 0.8333, 0.4542], ["Si", 0.6667, 1.0, 0.4542], ["Si", 0.8333, 0.3333, 0.4542], ["Si", 0.0, 0.6667, 0.4542], ["Si", 0.0, 0.1667, 0.4542], ["C", 0.1667, 0.6667, 0.4414], ["C", 0.3333, 0.0, 0.4414], ["C", 0.1667, 0.1667, 0.4414], ["C", 0.3333, 0.5, 0.4414], ["C", 0.5, 0.8333, 0.4414], ["C", 0.5, 0.3333, 0.4414], ["C", 0.6667, 0.6667, 0.4414], ["C", 0.8333, 0.0, 0.4414], ["C", 0.6667, 0.1667, 0.4414], ["C", 0.8333, 0.5, 0.4414], ["C", 0.0, 0.8333, 0.4414], ["C", 0.0, 0.3333, 0.4414], ["Si", 0.1667, 0.6667, 0.403], ["Si", 0.3333, 0.0, 0.403], ["Si", 0.1667, 0.1667, 0.403], ["Si", 0.3333, 0.5, 0.403], ["Si", 0.5, 0.8333, 0.403], ["Si", 0.5, 0.3333, 0.403], ["Si", 0.6667, 0.6667, 0.403], ["Si", 0.8333, 0.0, 0.403], ["Si", 0.6667, 0.1667, 0.403], ["Si", 0.8333, 0.5, 0.403], ["Si", 0.0, 0.8333, 0.403], ["Si", 0.0, 0.3333, 0.403], ["C", 1.0, 0.5, 0.3904], ["C", 0.1667, 0.8333, 0.3904], ["C", 0.0, 0.0, 0.3904], ["C", 0.1667, 0.3333, 0.3904], ["C", 0.3333, 0.6667, 0.3904], ["C", 0.3333, 0.1667, 0.3904], ["C", 0.5, 0.5, 0.3904], ["C", 0.6667, 0.8333, 0.3904], ["C", 0.5, 1.0, 0.3904], ["C", 0.6667, 0.3333, 0.3904], ["C", 0.8333, 0.6667, 0.3904], ["C", 0.8333, 0.1667, 0.3904], ["Si", 1.0, 0.5, 0.3519], ["Si", 0.1667, 0.8333, 0.3519], ["Si", 0.0, 0.0, 0.3519], ["Si", 0.1667, 0.3333, 0.3519], ["Si", 0.3333, 0.6667, 0.3519], ["Si", 0.3333, 0.1667, 0.3519], ["Si", 0.5, 0.5, 0.3519], ["Si", 0.6667, 0.8333, 0.3519], ["Si", 0.5, 1.0, 0.3519], ["Si", 0.6667, 0.3333, 0.3519], ["Si", 0.8333, 0.6667, 0.3519], ["Si", 0.8333, 0.1667, 0.3519], ["C", 0.1667, 0.6667, 0.3391], ["C", 0.3333, 0.0, 0.3391], ["C", 0.1667, 0.1667, 0.3391], ["C", 0.3333, 0.5, 0.3391], ["C", 0.5, 0.8333, 0.3391], ["C", 0.5, 0.3333, 0.3391], ["C", 0.6667, 0.6667, 0.3391], ["C", 0.8333, 0.0, 0.3391], ["C", 0.6667, 0.1667, 0.3391], ["C", 0.8333, 0.5, 0.3391], ["C", 0.0, 0.8333, 0.3391], ["C", 0.0, 0.3333, 0.3391], ["H", 0.1667, 0.6667, 0.3174], ["H", 0.3333, 0.0, 0.3174], ["H", 0.1667, 0.1667, 0.3174], ["H", 0.3333, 0.5, 0.3174], ["H", 0.5, 0.8333, 0.3174], ["H", 0.5, 0.3333, 0.3174], ["H", 0.6667, 0.6667, 0.3174], ["H", 0.8333, 0.0, 0.3174], ["H", 0.6667, 0.1667, 0.3174], ["H", 0.8333, 0.5, 0.3174], ["H", 0.0, 0.8333, 0.3174], ["H", 0.0, 0.3333, 0.3174], ["Si", 0.9993, 0.4984, 0.0004], ["Si", 0.161, 0.8293, 0.9986], ["Si", 0.0002, 0.9992, 0.9975], ["Si", 0.165, 0.3318, 0.9989], ["Si", 0.341, 0.6671, 0.9961], ["Si", 0.3415, 0.1832, 0.9977], ["Si", 0.533, 0.5083, 0.9986], ["Si", 0.6705, 0.8362, 0.0005], ["Si", 0.4968, 0.0045, 0.9994], ["Si", 0.6676, 0.3335, 0.0093], ["Si", 0.8083, 0.6487, 0.0004], ["Si", 0.8348, 0.1693, 0.9998], ["C", 0.1698, 0.6657, 0.0112], ["C", 0.3291, 0.0034, 0.0111], ["C", 0.1664, 0.166, 0.0115], ["C", 0.3426, 0.499, 0.0092], ["C", 0.5012, 0.8376, 0.0115], ["C", 0.5043, 0.3368, 0.0149], ["C", 0.6668, 0.6747, 0.016], ["C", 0.8373, 0.0041, 0.012], ["C", 0.6669, 0.1652, 0.0134], ["C", 0.8359, 0.5004, 0.0146], ["C", 0.9902, 0.8254, 0.0103], ["C", 0.0009, 0.3343, 0.013], ["Si", 0.1681, 0.6667, 0.0503], ["Si", 0.3318, 0.0002, 0.0502], ["Si", 0.1662, 0.166, 0.0503], ["Si", 0.3361, 0.5003, 0.0496], ["Si", 0.4993, 0.8333, 0.0503], ["Si", 0.4992, 0.334, 0.0526], ["Si", 0.6663, 0.6682, 0.0526], ["Si", 0.8349, 0.0008, 0.0507], ["Si", 0.6665, 0.1653, 0.0522], ["Si", 0.8348, 0.5013, 0.0526], ["Si", 0.9975, 0.8319, 0.0501], ["Si", 0.0008, 0.3334, 0.0512], ["C", 0.1667, 0.5, 0.0638], ["C", 0.3333, 0.8333, 0.0638], ["C", 0.1667, 1.0, 0.0638], ["C", 0.3333, 0.3333, 0.0638], ["C", 0.5, 0.6667, 0.0638], ["C", 0.5, 0.1667, 0.0638], ["C", 0.6667, 0.5, 0.0638], ["C", 0.8333, 0.8333, 0.0638], ["C", 0.6667, 1.0, 0.0638], ["C", 0.8333, 0.3333, 0.0638], ["C", 0.0, 0.6667, 0.0638], ["C", 0.0, 0.1667, 0.0638], ["Si", 0.1667, 0.5, 0.1022], ["Si", 0.3333, 0.8333, 0.1022], ["Si", 0.1667, 1.0, 0.1022], ["Si", 0.3333, 0.3333, 0.1022], ["Si", 0.5, 0.6667, 0.1022], ["Si", 0.5, 0.1667, 0.1022], ["Si", 0.6667, 0.5, 0.1022], ["Si", 0.8333, 0.8333, 0.1022], ["Si", 0.6667, 1.0, 0.1022], ["Si", 0.8333, 0.3333, 0.1022], ["Si", 0.0, 0.6667, 0.1022], ["Si", 0.0, 0.1667, 0.1022], ["C", 0.1667, 0.6667, 0.115], ["C", 0.3333, 0.0, 0.115], ["C", 0.1667, 0.1667, 0.115], ["C", 0.3333, 0.5, 0.115], ["C", 0.5, 0.8333, 0.115], ["C", 0.5, 0.3333, 0.115], ["C", 0.6667, 0.6667, 0.115], ["C", 0.8333, 0.0, 0.115], ["C", 0.6667, 0.1667, 0.115], ["C", 0.8333, 0.5, 0.115], ["C", 0.0, 0.8333, 0.115], ["C", 0.0, 0.3333, 0.115], ["Si", 0.1667, 0.6667, 0.1534], ["Si", 0.3333, 0.0, 0.1534], ["Si", 0.1667, 0.1667, 0.1534], ["Si", 0.3333, 0.5, 0.1534], ["Si", 0.5, 0.8333, 0.1534], ["Si", 0.5, 0.3333, 0.1534], ["Si", 0.6667, 0.6667, 0.1534], ["Si", 0.8333, 0.0, 0.1534], ["Si", 0.6667, 0.1667, 0.1534], ["Si", 0.8333, 0.5, 0.1534], ["Si", 0.0, 0.8333, 0.1534], ["Si", 0.0, 0.3333, 0.1534], ["C", 1.0, 0.5, 0.166], ["C", 0.1667, 0.8333, 0.166], ["C", 0.0, 0.0, 0.166], ["C", 0.1667, 0.3333, 0.166], ["C", 0.3333, 0.6667, 0.166], ["C", 0.3333, 0.1667, 0.166], ["C", 0.5, 0.5, 0.166], ["C", 0.6667, 0.8333, 0.166], ["C", 0.5, 1.0, 0.166], ["C", 0.6667, 0.3333, 0.166], ["C", 0.8333, 0.6667, 0.166], ["C", 0.8333, 0.1667, 0.166], ["Si", 1.0, 0.5, 0.2045], ["Si", 0.1667, 0.8333, 0.2045], ["Si", 0.0, 0.0, 0.2045], ["Si", 0.1667, 0.3333, 0.2045], ["Si", 0.3333, 0.6667, 0.2045], ["Si", 0.3333, 0.1667, 0.2045], ["Si", 0.5, 0.5, 0.2045], ["Si", 0.6667, 0.8333, 0.2045], ["Si", 0.5, 1.0, 0.2045], ["Si", 0.6667, 0.3333, 0.2045], ["Si", 0.8333, 0.6667, 0.2045], ["Si", 0.8333, 0.1667, 0.2045], ["C", 0.1667, 0.6667, 0.2173], ["C", 0.3333, 0.0, 0.2173], ["C", 0.1667, 0.1667, 0.2173], ["C", 0.3333, 0.5, 0.2173], ["C", 0.5, 0.8333, 0.2173], ["C", 0.5, 0.3333, 0.2173], ["C", 0.6667, 0.6667, 0.2173], ["C", 0.8333, 0.0, 0.2173], ["C", 0.6667, 0.1667, 0.2173], ["C", 0.8333, 0.5, 0.2173], ["C", 0.0, 0.8333, 0.2173], ["C", 0.0, 0.3333, 0.2173], ["H", 0.1667, 0.6667, 0.239], ["H", 0.3333, 0.0, 0.239], ["H", 0.1667, 0.1667, 0.239], ["H", 0.3333, 0.5, 0.239], ["H", 0.5, 0.8333, 0.239], ["H", 0.5, 0.3333, 0.239], ["H", 0.6667, 0.6667, 0.239], ["H", 0.8333, 0.0, 0.239], ["H", 0.6667, 0.1667, 0.239], ["H", 0.8333, 0.5, 0.239], ["H", 0.0, 0.8333, 0.239], ["H", 0.0, 0.3333, 0.239], ["N", 0.6416, 0.3437, 0.7613], ["O", 0.423, 0.0407, 0.7006], ["La", 0.3195, 0.6768, 0.7488], ["La", 0.2373, 0.9565, 0.6124], ["O", 0.7605, 0.9239, 0.916], ["La", 0.2512, 0.8233, 0.8747], ["O", 0.1402, 0.3257, 0.9658], ["O", 0.0928, 0.5823, 0.855], ["N", 0.216, 0.4957, 0.9081], ["N", 0.9864, 0.1207, 0.7008], ["O", 0.7024, 0.129, 0.6493], ["La", 0.8156, 0.3827, 0.6213], ["O", 0.3486, 0.3719, 0.6961], ["O", 0.6605, 0.3342, 0.5891], ["La", 0.9794, 0.1402, 0.6194], ["O", 0.0999, 0.43, 0.7394], ["O", 0.6777, 0.8305, 0.5901], ["O", 0.451, 0.6093, 0.6373], ["O", 0.0209, 0.9942, 0.5905], ["O", 0.9693, 0.4865, 0.9677], ["La", 0.5048, 0.6119, 0.6818], ["La", 0.3437, 0.4302, 0.9394], ["O", 0.7693, 0.214, 0.9108], ["La", 0.8698, 0.3919, 0.8763], ["La", 0.7359, 0.346, 0.9464], ["O", 0.6623, 0.4601, 0.6477], ["N", 0.186, 0.281, 0.8224], ["O", 0.9367, 0.3901, 0.7932], ["La", 0.0812, 0.0631, 0.8748], ["O", 0.9986, 0.2592, 0.8701], ["La", 0.9646, 0.1787, 0.9312], ["O", 0.3587, 0.8822, 0.917], ["O", 0.5116, 0.5039, 0.5891], ["O", 0.0187, 0.8385, 0.7987], ["O", 0.8438, 0.6636, 0.5907], ["La", 0.7631, 0.9766, 0.6846], ["La", 0.792, 0.7649, 0.8184], ["O", 0.9854, 0.1308, 0.7765], ["O", 0.8597, 0.9511, 0.851], ["O", 0.8191, 0.5883, 0.7213], ["La", 0.122, 0.3792, 0.6937], ["O", 0.3103, 0.6469, 0.6974], ["La", 0.2302, 0.4676, 0.8621], ["La", 0.2077, 0.0812, 0.8051], ["O", 0.7069, 0.9289, 0.803], ["N", 0.7592, 0.7975, 0.657], ["La", 0.8884, 0.4373, 0.747], ["Y", 0.1599, 0.3664, 0.7807], ["La", 0.6792, 0.9983, 0.8761], ["La", 0.6581, 0.3179, 0.811], ["La", 0.0531, 0.6333, 0.8096], ["Y", 0.5329, 0.874, 0.943], ["La", 0.1973, 0.1036, 0.6974], ["La", 0.875, 0.6599, 0.6762], ["La", 0.4782, 0.8985, 0.8118], ["O", 0.7598, 0.7387, 0.7695], ["La", 0.5475, 0.8948, 0.6211], ["N", 0.1634, 0.3295, 0.5933], ["La", 0.46, 0.1031, 0.7499], ["N", 0.7162, 0.1911, 0.8428], ["O", 0.8009, 0.5534, 0.8277], ["N", 0.352, 0.6681, 0.9614], ["O", 0.0512, 0.8838, 0.9071], ["O", 0.0003, 0.9969, 0.9635], ["O", 0.8604, 0.5227, 0.9162], ["N", 0.453, 0.8274, 0.8573], ["O", 0.4756, 0.0011, 0.5895], ["O", 0.4346, 0.0951, 0.7985], ["La", 0.2569, 0.0323, 0.9382], ["O", 0.5071, 0.0281, 0.9665], ["O", 0.6385, 0.7797, 0.7176], ["O", 0.518, 0.9209, 0.7593], ["O", 0.087, 0.8425, 0.6977], ["O", 0.1468, 0.8219, 0.9655], ["O", 0.0772, 0.6702, 0.7582], ["O", 0.1312, 0.3373, 0.6474], ["O", 0.6806, 0.8275, 0.9676], ["O", 0.3802, 0.5045, 0.7621], ["Y", 0.6824, 0.6617, 0.6174], ["O", 0.0056, 0.5582, 0.6564], ["La", 0.0037, 0.8253, 0.7478], ["La", 0.1468, 0.6326, 0.935], ["N", 0.2973, 0.1232, 0.6485], ["O", 0.3462, 0.6924, 0.5893], ["O", 0.1997, 0.2016, 0.9138], ["La", 0.5965, 0.5312, 0.7463], ["La", 0.8457, 0.7811, 0.9364], ["La", 0.199, 0.5646, 0.6248], ["O", 0.8263, 0.173, 0.591], ["O", 0.0089, 0.5099, 0.5906], ["O", 0.3385, 0.1739, 0.5889], ["N", 0.374, 0.2384, 0.9649], ["La", 0.3535, 0.3455, 0.6224], ["O", 0.2776, 0.6634, 0.7963], ["Y", 0.2704, 0.818, 0.6831], ["O", 0.2209, 0.0494, 0.7487], ["La", 0.9088, 0.1658, 0.8224], ["La", 0.7552, 0.9521, 0.7578], ["La", 0.5255, 0.1882, 0.6642], ["N", 0.682, 0.5518, 0.9719], ["N", 0.332, 0.8447, 0.6412], ["O", 0.822, 0.1773, 0.9669], ["O", 0.2091, 0.9845, 0.8489]]}, "structure_after_r2scan": {"lattice_angstrom": [[9.228, 5.328, 0.0], [-9.228, 5.328, 0.0], [0.0, 0.0, 49.252]], "sites_fractional": [["Si", 0.9988, 0.4971, 0.5574], ["Si", 0.1668, 0.8313, 0.5478], ["Si", 0.0059, 0.0011, 0.5571], ["Si", 0.1682, 0.3335, 0.5598], ["Si", 0.3404, 0.6716, 0.5568], ["Si", 0.334, 0.1696, 0.5559], ["Si", 0.5028, 0.5005, 0.5558], ["Si", 0.6719, 0.8321, 0.5563], ["Si", 0.499, 0.0007, 0.5564], ["Si", 0.6645, 0.3317, 0.5563], ["Si", 0.836, 0.6629, 0.5573], ["Si", 0.8324, 0.1666, 0.5578], ["C", 0.1679, 0.6641, 0.5438], ["C", 0.3332, 0.0007, 0.5429], ["C", 0.1678, 0.1682, 0.5439], ["C", 0.3344, 0.5014, 0.5446], ["C", 0.5051, 0.8364, 0.5437], ["C", 0.5001, 0.3329, 0.543], ["C", 0.6709, 0.6663, 0.5435], ["C", 0.8376, 0.0013, 0.5447], ["C", 0.6661, 0.1657, 0.5439], ["C", 0.8343, 0.498, 0.5438], ["C", 0.9996, 0.8319, 0.5433], ["C", 0.0008, 0.3326, 0.5448], ["Si", 0.1665, 0.6649, 0.5046], ["Si", 0.3338, 0.0009, 0.5042], ["Si", 0.1666, 0.168, 0.5058], ["Si", 0.3333, 0.4998, 0.5061], ["Si", 0.5017, 0.8339, 0.5055], ["Si", 0.4998, 0.3335, 0.5052], ["Si", 0.6672, 0.6661, 0.5055], ["Si", 0.8344, 0.0011, 0.506], ["Si", 0.6672, 0.1663, 0.5057], ["Si", 0.8328, 0.4989, 0.5057], ["Si", 0.9989, 0.8331, 0.5045], ["Si", 0.9998, 0.3326, 0.5063], ["C", 0.1667, 0.5, 0.4926], ["C", 0.3333, 0.8333, 0.4926], ["C", 0.1667, 1.0, 0.4926], ["C", 0.3333, 0.3333, 0.4926], ["C", 0.5, 0.6667, 0.4926], ["C", 0.5, 0.1667, 0.4926], ["C", 0.6667, 0.5, 0.4926], ["C", 0.8333, 0.8333, 0.4926], ["C", 0.6667, 1.0, 0.4926], ["C", 0.8333, 0.3333, 0.4926], ["C", 0.0, 0.6667, 0.4926], ["C", 0.0, 0.1667, 0.4926], ["Si", 0.1667, 0.5, 0.4542], ["Si", 0.3333, 0.8333, 0.4542], ["Si", 0.1667, 1.0, 0.4542], ["Si", 0.3333, 0.3333, 0.4542], ["Si", 0.5, 0.6667, 0.4542], ["Si", 0.5, 0.1667, 0.4542], ["Si", 0.6667, 0.5, 0.4542], ["Si", 0.8333, 0.8333, 0.4542], ["Si", 0.6667, 1.0, 0.4542], ["Si", 0.8333, 0.3333, 0.4542], ["Si", 0.0, 0.6667, 0.4542], ["Si", 0.0, 0.1667, 0.4542], ["C", 0.1667, 0.6667, 0.4414], ["C", 0.3333, 0.0, 0.4414], ["C", 0.1667, 0.1667, 0.4414], ["C", 0.3333, 0.5, 0.4414], ["C", 0.5, 0.8333, 0.4414], ["C", 0.5, 0.3333, 0.4414], ["C", 0.6667, 0.6667, 0.4414], ["C", 0.8333, 0.0, 0.4414], ["C", 0.6667, 0.1667, 0.4414], ["C", 0.8333, 0.5, 0.4414], ["C", 0.0, 0.8333, 0.4414], ["C", 0.0, 0.3333, 0.4414], ["Si", 0.1667, 0.6667, 0.403], ["Si", 0.3333, 0.0, 0.403], ["Si", 0.1667, 0.1667, 0.403], ["Si", 0.3333, 0.5, 0.403], ["Si", 0.5, 0.8333, 0.403], ["Si", 0.5, 0.3333, 0.403], ["Si", 0.6667, 0.6667, 0.403], ["Si", 0.8333, 0.0, 0.403], ["Si", 0.6667, 0.1667, 0.403], ["Si", 0.8333, 0.5, 0.403], ["Si", 0.0, 0.8333, 0.403], ["Si", 0.0, 0.3333, 0.403], ["C", 1.0, 0.5, 0.3904], ["C", 0.1667, 0.8333, 0.3904], ["C", 0.0, 0.0, 0.3904], ["C", 0.1667, 0.3333, 0.3904], ["C", 0.3333, 0.6667, 0.3904], ["C", 0.3333, 0.1667, 0.3904], ["C", 0.5, 0.5, 0.3904], ["C", 0.6667, 0.8333, 0.3904], ["C", 0.5, 1.0, 0.3904], ["C", 0.6667, 0.3333, 0.3904], ["C", 0.8333, 0.6667, 0.3904], ["C", 0.8333, 0.1667, 0.3904], ["Si", 1.0, 0.5, 0.3519], ["Si", 0.1667, 0.8333, 0.3519], ["Si", 0.0, 0.0, 0.3519], ["Si", 0.1667, 0.3333, 0.3519], ["Si", 0.3333, 0.6667, 0.3519], ["Si", 0.3333, 0.1667, 0.3519], ["Si", 0.5, 0.5, 0.3519], ["Si", 0.6667, 0.8333, 0.3519], ["Si", 0.5, 1.0, 0.3519], ["Si", 0.6667, 0.3333, 0.3519], ["Si", 0.8333, 0.6667, 0.3519], ["Si", 0.8333, 0.1667, 0.3519], ["C", 0.1667, 0.6667, 0.3391], ["C", 0.3333, 0.0, 0.3391], ["C", 0.1667, 0.1667, 0.3391], ["C", 0.3333, 0.5, 0.3391], ["C", 0.5, 0.8333, 0.3391], ["C", 0.5, 0.3333, 0.3391], ["C", 0.6667, 0.6667, 0.3391], ["C", 0.8333, 0.0, 0.3391], ["C", 0.6667, 0.1667, 0.3391], ["C", 0.8333, 0.5, 0.3391], ["C", 0.0, 0.8333, 0.3391], ["C", 0.0, 0.3333, 0.3391], ["H", 0.1667, 0.6667, 0.3174], ["H", 0.3333, 0.0, 0.3174], ["H", 0.1667, 0.1667, 0.3174], ["H", 0.3333, 0.5, 0.3174], ["H", 0.5, 0.8333, 0.3174], ["H", 0.5, 0.3333, 0.3174], ["H", 0.6667, 0.6667, 0.3174], ["H", 0.8333, 0.0, 0.3174], ["H", 0.6667, 0.1667, 0.3174], ["H", 0.8333, 0.5, 0.3174], ["H", 0.0, 0.8333, 0.3174], ["H", 0.0, 0.3333, 0.3174], ["Si", 0.9939, 0.4951, 0.0012], ["Si", 0.1605, 0.8276, 0.9989], ["Si", 0.0001, 0.9994, 0.9978], ["Si", 0.1608, 0.3278, 0.9995], ["Si", 0.3347, 0.6628, 0.9963], ["Si", 0.3388, 0.18, 0.998], ["Si", 0.5203, 0.4992, 0.0016], ["Si", 0.6695, 0.8327, 0.9995], ["Si", 0.4964, 0.0075, 0.9992], ["Si", 0.6656, 0.3566, 0.0044], ["Si", 0.8122, 0.6457, 0.0032], ["Si", 0.8317, 0.1679, 0.999], ["C", 0.1669, 0.6635, 0.0114], ["C", 0.3276, 0.0011, 0.0112], ["C", 0.1649, 0.1645, 0.0119], ["C", 0.3376, 0.4968, 0.0098], ["C", 0.5006, 0.837, 0.0104], ["C", 0.4949, 0.3307, 0.0165], ["C", 0.6647, 0.6724, 0.0156], ["C", 0.8341, 0.0017, 0.0115], ["C", 0.6659, 0.1754, 0.0112], ["C", 0.8387, 0.5011, 0.0168], ["C", 0.9911, 0.8261, 0.0107], ["C", 0.9981, 0.3316, 0.013], ["Si", 0.1674, 0.6661, 0.0503], ["Si", 0.3319, 0.0002, 0.0502], ["Si", 0.1662, 0.1657, 0.0504], ["Si", 0.335, 0.4993, 0.05], ["Si", 0.4996, 0.8336, 0.0499], ["Si", 0.4982, 0.3321, 0.053], ["Si", 0.6661, 0.6681, 0.0525], ["Si", 0.834, 0.0005, 0.0504], ["Si", 0.6666, 0.1689, 0.0507], ["Si", 0.8348, 0.5003, 0.0534], ["Si", 0.9975, 0.8315, 0.0504], ["Si", 0.9997, 0.3325, 0.051], ["C", 0.1667, 0.5, 0.0638], ["C", 0.3333, 0.8333, 0.0638], ["C", 0.1667, 1.0, 0.0638], ["C", 0.3333, 0.3333, 0.0638], ["C", 0.5, 0.6667, 0.0638], ["C", 0.5, 0.1667, 0.0638], ["C", 0.6667, 0.5, 0.0638], ["C", 0.8333, 0.8333, 0.0638], ["C", 0.6667, 1.0, 0.0638], ["C", 0.8333, 0.3333, 0.0638], ["C", 0.0, 0.6667, 0.0638], ["C", 0.0, 0.1667, 0.0638], ["Si", 0.1667, 0.5, 0.1022], ["Si", 0.3333, 0.8333, 0.1022], ["Si", 0.1667, 1.0, 0.1022], ["Si", 0.3333, 0.3333, 0.1022], ["Si", 0.5, 0.6667, 0.1022], ["Si", 0.5, 0.1667, 0.1022], ["Si", 0.6667, 0.5, 0.1022], ["Si", 0.8333, 0.8333, 0.1022], ["Si", 0.6667, 1.0, 0.1022], ["Si", 0.8333, 0.3333, 0.1022], ["Si", 0.0, 0.6667, 0.1022], ["Si", 0.0, 0.1667, 0.1022], ["C", 0.1667, 0.6667, 0.115], ["C", 0.3333, 0.0, 0.115], ["C", 0.1667, 0.1667, 0.115], ["C", 0.3333, 0.5, 0.115], ["C", 0.5, 0.8333, 0.115], ["C", 0.5, 0.3333, 0.115], ["C", 0.6667, 0.6667, 0.115], ["C", 0.8333, 0.0, 0.115], ["C", 0.6667, 0.1667, 0.115], ["C", 0.8333, 0.5, 0.115], ["C", 0.0, 0.8333, 0.115], ["C", 0.0, 0.3333, 0.115], ["Si", 0.1667, 0.6667, 0.1534], ["Si", 0.3333, 0.0, 0.1534], ["Si", 0.1667, 0.1667, 0.1534], ["Si", 0.3333, 0.5, 0.1534], ["Si", 0.5, 0.8333, 0.1534], ["Si", 0.5, 0.3333, 0.1534], ["Si", 0.6667, 0.6667, 0.1534], ["Si", 0.8333, 0.0, 0.1534], ["Si", 0.6667, 0.1667, 0.1534], ["Si", 0.8333, 0.5, 0.1534], ["Si", 0.0, 0.8333, 0.1534], ["Si", 0.0, 0.3333, 0.1534], ["C", 1.0, 0.5, 0.166], ["C", 0.1667, 0.8333, 0.166], ["C", 0.0, 0.0, 0.166], ["C", 0.1667, 0.3333, 0.166], ["C", 0.3333, 0.6667, 0.166], ["C", 0.3333, 0.1667, 0.166], ["C", 0.5, 0.5, 0.166], ["C", 0.6667, 0.8333, 0.166], ["C", 0.5, 1.0, 0.166], ["C", 0.6667, 0.3333, 0.166], ["C", 0.8333, 0.6667, 0.166], ["C", 0.8333, 0.1667, 0.166], ["Si", 1.0, 0.5, 0.2045], ["Si", 0.1667, 0.8333, 0.2045], ["Si", 0.0, 0.0, 0.2045], ["Si", 0.1667, 0.3333, 0.2045], ["Si", 0.3333, 0.6667, 0.2045], ["Si", 0.3333, 0.1667, 0.2045], ["Si", 0.5, 0.5, 0.2045], ["Si", 0.6667, 0.8333, 0.2045], ["Si", 0.5, 1.0, 0.2045], ["Si", 0.6667, 0.3333, 0.2045], ["Si", 0.8333, 0.6667, 0.2045], ["Si", 0.8333, 0.1667, 0.2045], ["C", 0.1667, 0.6667, 0.2173], ["C", 0.3333, 0.0, 0.2173], ["C", 0.1667, 0.1667, 0.2173], ["C", 0.3333, 0.5, 0.2173], ["C", 0.5, 0.8333, 0.2173], ["C", 0.5, 0.3333, 0.2173], ["C", 0.6667, 0.6667, 0.2173], ["C", 0.8333, 0.0, 0.2173], ["C", 0.6667, 0.1667, 0.2173], ["C", 0.8333, 0.5, 0.2173], ["C", 0.0, 0.8333, 0.2173], ["C", 0.0, 0.3333, 0.2173], ["H", 0.1667, 0.6667, 0.239], ["H", 0.3333, 0.0, 0.239], ["H", 0.1667, 0.1667, 0.239], ["H", 0.3333, 0.5, 0.239], ["H", 0.5, 0.8333, 0.239], ["H", 0.5, 0.3333, 0.239], ["H", 0.6667, 0.6667, 0.239], ["H", 0.8333, 0.0, 0.239], ["H", 0.6667, 0.1667, 0.239], ["H", 0.8333, 0.5, 0.239], ["H", 0.0, 0.8333, 0.239], ["H", 0.0, 0.3333, 0.239], ["N", 0.609, 0.3045, 0.7607], ["O", 0.3823, 0.0099, 0.7013], ["La", 0.2811, 0.6423, 0.7508], ["La", 0.2184, 0.9426, 0.6131], ["O", 0.828, 0.919, 0.9108], ["La", 0.2405, 0.7672, 0.8754], ["O", 0.1395, 0.3167, 0.9664], ["O", 0.0686, 0.5212, 0.8551], ["N", 0.1702, 0.4471, 0.9116], ["N", 0.9787, 0.1059, 0.6994], ["O", 0.6997, 0.1244, 0.6486], ["La", 0.8078, 0.3702, 0.6215], ["O", 0.3549, 0.3653, 0.6987], ["O", 0.6594, 0.3297, 0.5892], ["La", 0.9797, 0.1326, 0.6205], ["O", 0.0701, 0.3974, 0.7394], ["O", 0.6772, 0.8253, 0.5894], ["O", 0.4378, 0.5935, 0.6372], ["O", 0.0197, 0.991, 0.5901], ["O", 0.9534, 0.4789, 0.9687], ["La", 0.4933, 0.606, 0.6817], ["La", 0.3355, 0.4197, 0.94], ["O", 0.7307, 0.1648, 0.9105], ["La", 0.8391, 0.3565, 0.8752], ["La", 0.7149, 0.3008, 0.9456], ["O", 0.6695, 0.4636, 0.6447], ["N", 0.1494, 0.2328, 0.8217], ["O", 0.9074, 0.3514, 0.7931], ["La", 0.0389, 0.9828, 0.8772], ["O", 0.959, 0.2001, 0.873], ["La", 0.9723, 0.1749, 0.9285], ["O", 0.3652, 0.868, 0.9158], ["O", 0.5124, 0.5, 0.5886], ["O", 0.974, 0.7906, 0.7991], ["O", 0.8496, 0.6669, 0.5901], ["La", 0.7569, 0.9697, 0.6829], ["La", 0.7474, 0.7108, 0.8173], ["O", 0.9421, 0.0903, 0.7748], ["O", 0.8405, 0.9007, 0.8482], ["O", 0.7861, 0.55, 0.7199], ["La", 0.1238, 0.3604, 0.6953], ["O", 0.2954, 0.6302, 0.6981], ["La", 0.1879, 0.39, 0.8648], ["La", 0.1748, 0.0289, 0.8067], ["O", 0.6734, 0.8841, 0.8029], ["N", 0.7586, 0.7998, 0.6548], ["La", 0.8571, 0.4005, 0.7461], ["Y", 0.1205, 0.3159, 0.7794], ["La", 0.6668, 0.9663, 0.8775], ["La", 0.6382, 0.2766, 0.8104], ["La", 0.0232, 0.5944, 0.8109], ["Y", 0.5143, 0.8582, 0.9448], ["La", 0.1757, 0.0736, 0.6966], ["La", 0.854, 0.6485, 0.6761], ["La", 0.4545, 0.8663, 0.8138], ["O", 0.7159, 0.6898, 0.7684], ["La", 0.5519, 0.8956, 0.6193], ["N", 0.1683, 0.3298, 0.5945], ["La", 0.4225, 0.0622, 0.7506], ["N", 0.6863, 0.1424, 0.8427], ["O", 0.7715, 0.5027, 0.8314], ["N", 0.3392, 0.6554, 0.9615], ["O", 0.0584, 0.8304, 0.9104], ["O", 0.0036, 0.994, 0.9641], ["O", 0.8367, 0.476, 0.9151], ["N", 0.4465, 0.7886, 0.8584], ["O", 0.473, 0.9978, 0.589], ["O", 0.4069, 0.0604, 0.7997], ["La", 0.2694, 0.0234, 0.9371], ["O", 0.4977, 0.0227, 0.9658], ["O", 0.6422, 0.7722, 0.7146], ["O", 0.4842, 0.8836, 0.7596], ["O", 0.0614, 0.8196, 0.7002], ["O", 0.1449, 0.8174, 0.9657], ["O", 0.0408, 0.6308, 0.7591], ["O", 0.0916, 0.337, 0.6483], ["O", 0.6767, 0.8127, 0.9663], ["O", 0.3423, 0.4665, 0.7618], ["Y", 0.6843, 0.6569, 0.6164], ["O", 0.0367, 0.6138, 0.6555], ["La", 0.9656, 0.786, 0.7486], ["La", 0.1211, 0.6118, 0.9359], ["N", 0.2541, 0.1017, 0.6467], ["O", 0.3432, 0.6942, 0.5894], ["O", 0.1936, 0.1699, 0.9092], ["La", 0.5529, 0.4797, 0.744], ["La", 0.8658, 0.7752, 0.9398], ["La", 0.194, 0.5514, 0.6232], ["O", 0.8244, 0.1642, 0.5913], ["O", 0.0051, 0.504, 0.5906], ["O", 0.3342, 0.162, 0.5888], ["N", 0.3712, 0.2297, 0.9646], ["La", 0.3607, 0.3362, 0.6211], ["O", 0.2513, 0.6461, 0.7975], ["Y", 0.2301, 0.7791, 0.6812], ["O", 0.1865, 0.0094, 0.7538], ["La", 0.8776, 0.1124, 0.8221], ["La", 0.7166, 0.908, 0.7572], ["La", 0.489, 0.1297, 0.6632], ["N", 0.6729, 0.504, 0.9782], ["N", 0.3621, 0.8866, 0.6452], ["O", 0.8215, 0.1667, 0.9659], ["O", 0.1743, 0.9075, 0.8487]]}, "definitions": "The barrier for holes is the channel's valence edge less the insulator's, and that for electrons is the insulator's conduction edge less the channel's. By our own rule, the glass's valence edge passes over one filled level for every 20 anions, which in oxides usually puts it 0.2 to 0.7 eV under the highest, and with nitrogen can put it further. Its conduction edge passes over up to as many empty levels that are spread over fewer than ten atoms.", "run_times": ["r²SCAN and HSE06 on the channel's crystal (8 atoms): 8 s on 16 vCPUs (Intel Xeon).", "melt, quench and vibrations of the glass with PET-MAD, 6 runs (92 atoms): 2,166 to 2,359 s each on 4 vCPUs (AMD EPYC).", "r²SCAN relaxation of the glass in the DFT code, 6 runs (92 atoms): 174 to 456 s each on 16 vCPUs (AMD EPYC).", "levels of the glass in the DFT code, once with HSE06 and twice with dielectric-dependent PBE0, 6 runs (92 atoms): 299 to 499 s each on 16 vCPUs (AMD EPYC, Intel Xeon).", "melt and quench of the insulator on the channel with PET-MAD, 10 runs (271 atoms): 643 to 1,939 s each on 16 vCPUs (AMD EPYC, Intel Xeon).", "r²SCAN relaxation of the stack in the DFT code, 10 runs (367 atoms): 339 to 830 s each on 16 vCPUs (AMD EPYC, Intel Xeon)."]}